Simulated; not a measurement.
{"formula": "C19H16ClNO3", "space_group": "P2_1", "property": "band gap", "method": {"name": "HSE06, without phonons or spin–orbit coupling, but for the values that name the coupling", "program": "dft", "known_error": ""}, "notes": ["HSE06's band edges were sought on its k-mesh, at points where the ground state's bands lie at or near their edges, and where its own levels pointed to a narrower gap. So a place that symmetry doesn't fix is usually taken from those bands, and is only rough.", "Coordinates of k are in the reciprocal axes of the conventional cell."], "structure": {"cell": {"a": 11.062, "b": 6.2, "c": 12.587, "beta": 114.32}, "sites": [["C", "2a", 0.0216, 0, 0.173], ["C", "2a", 0.0316, 0.1578, 0.7686], ["C", "2a", 0.0728, 0.3623, 0.8163], ["C", "2a", 0.0986, 0.5885, 0.2641], ["C", "2a", 0.1521, 0.935, 0.2065], ["C", "2a", 0.158, 0.8135, 0.5583], ["C", "2a", 0.1885, 0.728, 0.25], ["C", "2a", 0.1815, 0.6249, 0.6218], ["C", "2a", 0.2155, 0.4387, 0.8595], ["C", "2a", 0.2593, 0.8981, 0.5325], ["C", "2a", 0.2775, 0.4601, 0.9934], ["C", "2a", 0.2906, 0.242, 0.0515], ["C", "2a", 0.2988, 0.291, 0.8219], ["C", "2a", 0.3054, 0.5217, 0.6606], ["C", "2a", 0.3371, 0.3321, 0.7351], ["C", "2a", 0.3511, 0.0893, 0.8903], ["C", "2a", 0.3781, 0.0911, 0.0177], ["C", "2a", 0.3808, 0.7951, 0.5642], ["C", "2a", 0.4024, 0.6056, 0.6272], ["H", "2a", -0.0069, 0.1618, 0.1387], ["H", "2a", 0.0631, 0.8942, 0.529], ["H", "2a", 0.1008, 0.0491, 0.7549], ["H", "2a", 0.13, 0.4314, 0.303], ["H", "2a", 0.102, 0.5554, 0.6395], ["H", "2a", 0.192, 0.1712, 0.0261], ["H", "2a", 0.2163, 0.5682, 0.0194], ["H", "2a", 0.2158, 0.5996, 0.824], ["H", "2a", 0.2254, 0.0439, 0.2008], ["H", "2a", 0.3343, 0.2622, 0.1462], ["H", "2a", 0.3753, 0.535, 0.0214], ["H", "2a", 0.377, 0.9251, 0.0465], ["H", "2a", 0.4066, 0.2183, 0.7252], ["H", "2a", 0.4559, 0.862, 0.5399], ["H", "2a", 0.4809, 0.1494, 0.062], ["H", "2a", 0.4965, 0.5226, 0.6527], ["O", "2a", 0.1291, 0.1912, 0.4436], ["O", "2a", 0.3255, 0.1742, 0.4455], ["O", "2a", 0.3772, 0.9312, 0.8453], ["N", "2a", 0.2366, 0.1008, 0.4695], ["Cl", "2a", 0.3514, 0.6438, 0.2893]], "relaxed_in": "r²SCAN+rVV10", "starting_structure": "a measured one from the Crystallography Open Database"}, "values": {"band_gap_eV": 3.15, "gap_type": "indirect", "valence_top_at": "zone-boundary point k = (0.5, 0, −0.5)", "conduction_bottom_at": "near k = (0.07, 0.46, −0.52)", "least_direct_gap_eV": 3.23, "least_direct_gap_at": "near k = (0, 0.42, 0.5)", "band_gap_with_spin_orbit_eV": 3.15}, "ground_state": {"method": "r²SCAN+rVV10", "program": "dft", "energy_above_hull_meV_per_atom": 310, "band_gap_eV": 2.27, "magnetic_order": "none"}, "notes_on_the_results": {"notes": ["Spin–orbit coupling doesn't change the gap in r²SCAN on this structure, and so is taken not to change HSE06's.", "The remaining notes are on the crystal's structure and ground state.", "Its volume ends 6% smaller than in the measured structure from which it began. The calculation leaves out thermal and zero-point expansion."]}, "run_times": {"this_property": ["HSE06 single point with band energies (80 atoms, 12 k-points, bands at 9 k-points): 68 s on 32 vCPUs (Intel Xeon).", "r²SCAN single point, 2 runs (80 atoms): 15 s (12 k-points) and 58 s (54 k-points) on 16 vCPUs (Intel Xeon).", "r²SCAN single point with band energies, 3 runs (80 atoms, 12 k-points): from 51 s (bands at 23 k-points) to 91 s (bands at 48 k-points) on 16 vCPUs (Intel Xeon), summing to 3.6 min.", "r²SCAN+SOC single point with band energies (80 atoms, 12 k-points, with a search for the band edges over many further k-points): 8.6 min on 16 vCPUs (Intel Xeon).", "Together these used 4.2 vCPU-hours.", "Of these, the runs added for a study of the band edges with spin–orbit coupling (methods run: r²SCAN, r²SCAN+SOC) used 3.6 vCPU-hours.", "A calculation may also rest on runs that weren't added for it."]}}